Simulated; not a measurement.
{"formula": "Ca3Al3NbSi2O14", "space_group": "P321", "property": "point defect", "of": {"defect": "B on Si's site"}, "method": {"name": "HSE06 supercell at one k-point, with the atoms held where r²SCAN left them after a search in PBEsol, and corrected for its size", "program": "VASP 6.6.1, with our DFT code for the band gap and the permittivities, and pydefect 0.10.1 for the correction"}, "notes": ["Charges from +3 to −1 were calculated, in a supercell of 69 atoms whose images lie 9.4 Å apart. There, at one mean-value k-point, away from Γ, VASP relaxed 23 defect structures with PBEsol, and then, with r²SCAN, the best at each charge that the defect held. A relaxation stops, often at its first step in the second functional, once it is predicted to gain under 4 meV more in the first or 8 meV in the second, and that gain is counted. One that runs out of steps may have up to 50 meV left. The size correction (after Kumagai and Oba) uses a static permittivity of 14.0 to 17.0 by axis.", "The remaining notes are on the crystal's structure and ground state.", "In a wide-gap oxide of Ti, V, Nb, Ta, Mo or W, the gap in r²SCAN is typically 0 to 15% below the measured edge of absorption, by our tests."], "caution": "Some of these results are doubtful; see the notes after them.", "structure": {"cell": {"a": 8.011, "c": 4.911}, "sites": [["Ca", "3e", 0.4232, 0, 0], ["Al", "3f", 0.7435, 0, 0.5], ["Nb", "1a", 0, 0, 0], ["Si", "2d", "1/3", "2/3", 0.4558], ["O", "2d", "1/3", "2/3", 0.7812], ["O", "6g", 0.0905, 0.2269, 0.7579], ["O", "6g", 0.155, 0.6835, 0.3197]], "relaxed_in": "r²SCAN", "starting_structure": "a calculated one from the Materials Cloud three-dimensional crystals database, as copied in the data set Massive Atomic Diversity"}, "values": {"stable_charges": null, "transition_levels": null}, "ground_state": {"method": "r²SCAN", "program": "our DFT code", "energy_above_hull_meV_per_atom": 17, "magnetic_order": "none"}, "notes_on_the_results": {"notes": ["VASP then ran HSE06 on five of the defect's structures and on the perfect cell, with the atoms held. Those are the states that were stable in r²SCAN or might become so, and the hybrid hasn't tested any other charge. The valence-band top is the perfect cell's highest level, moved by r²SCAN's step from its k-point to the true top, and the gap of 5.6 eV is HSE06's by our DFT code.", "Its levels in HSE06 aren't settled, since not every run finished soundly.", "Counting from the valence-band top, the study from r²SCAN's energies, in the same gap, has (+3/+2) at 0.01 eV; (+2/+1) at 0.78 eV; (+1/0) at 1.09 eV; (0/−1) at 1.93 eV.", "These further numbers aren't settled. By HSE06's own states, at +2, +1, 0 and −1, (+2/+1) lies 0.72 eV above the valence-band top, (+1/0) lies 1.29 eV above the valence-band top and (0/−1) lies 1.95 eV above the valence-band top."], "on_the_method": {"known_error": "Only two deep acceptors' levels were checked, which were 0.06 and 0.13 eV deeper than measured."}}, "run_times": {"this_property": ["Our DFT code, r²SCAN single point (23 atoms, 36 k-points): 12 s on 4 vCPUs (AMD EPYC).", "Our DFT code, HSE06 single point with band energies (23 atoms, 36 k-points, bands at 5 k-points): 79 s on 16 vCPUs (AMD EPYC).", "Our DFT code, r²SCAN single point with band energies (23 atoms, 72 k-points, bands at 4 k-points): 16 s on 4 vCPUs (AMD EPYC).", "Our DFT code, r²SCAN DFPT Γ-point phonons, permittivity and Born charges with their ground state (23 atoms, 36 k-points, further k-points of its own for the field's response): 42 s on 16 vCPUs (AMD EPYC).", "pydefect, finite-size charge corrections, 27 runs: 2 to 4 s each on 4 vCPUs, summing to 65 s.", "Its runs, timed or not, include those on the perfect crystal, and the semilocal search for the defect's structures."]}}